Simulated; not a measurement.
{"formula": "BaPb3S4", "space_group": "Cmmm", "property": "spin–orbit splittings at the band edges", "method": {"name": "r²SCAN with spin–orbit coupling", "program": "dft", "known_error": "In our tests on 11 semiconductors with no atom heavier than tellurium, r²SCAN's split-off energies were typically 5% under the measured ones (in Carrier and Wei, arXiv:cond-mat/0403409), while its gaps are usually too narrow, and its spin splittings have had only one test against measurement (Sakano et al., arXiv:1205.3005)."}, "notes": ["The bands, and so the gap, were made self-consistent with spin–orbit coupling, with no atom moved.", "The crystal has an inversion, which with time reversal keeps every level twofold, so no band's spins are split.", "The remaining notes are on the crystal's structure and ground state.", "Without spin–orbit coupling, the gap in r²SCAN+rVV10 of a compound of Pb, Bi or Po can be far wider than the real one, as it is in PbTe and Bi₂Te₃.", "With spin–orbit coupling a gap in r²SCAN+rVV10 is usually too narrow, so it needn't be nearer the real one than the gap without."], "structure": {"cell": {"a": 8.57, "b": 12.107, "c": 4.285}, "sites": [["Ba", "2a", 0, 0, 0], ["Pb", "2b", 0.5, 0, 0], ["Pb", "4f", 0.25, 0.25, 0.5], ["S", "4h", 0.259, 0, 0.5], ["S", "4i", 0, 0.2545, 0]], "relaxed_in": "r²SCAN+rVV10", "starting_structure": "a calculated one from the Alexandria database"}, "values": {"r²SCAN_gap_without_the_coupling_eV": 1.15, "r²SCAN_gap_with_the_coupling_eV": 0.47, "valence_top_at": "Γ", "conduction_bottom_at": "Γ", "valence_spin_splitting_meV": 0, "valence_spin_splitting_coefficient_α_eV_Å": 0, "conduction_spin_splitting_meV": 0, "conduction_spin_splitting_coefficient_α_eV_Å": 0}, "ground_state": {"method": "r²SCAN+rVV10", "program": "dft", "energy_above_hull_meV_per_atom": 15, "magnetic_order": "none"}, "notes_on_the_results": {"notes": ["Without the coupling, the conduction edge at Γ has three levels within 1.26 eV. With it, the second pair of levels there lies 1.11 eV higher than the first, and the third 2.07 eV higher. The closest fit to one threefold level has a split-off energy of 1.34 eV. That doesn't count as a value, since levels so far apart may be unrelated, and fit by chance.", "Without the coupling, the valence edge isn't a threefold level that lies clear of the other bands, so it gets no split-off energy."]}, "run_times": {"this_property": ["r²SCAN single point, 2 runs (8 atoms): 7 s (54 k-points) and 12 s (180 k-points) on 4 vCPUs (Intel Xeon).", "r²SCAN single point with band energies, 2 runs (8 atoms, 54 k-points): 8 s (bands at 13 k-points) and 15 s (bands at 72 k-points) on 4 vCPUs (Intel Xeon).", "r²SCAN+SOC single point with band energies (8 atoms, 54 k-points, with a search for the band edges over many further k-points): 7 s on 16 vCPUs (Intel Xeon).", "Together these used 4.7 vCPU-minutes."]}}